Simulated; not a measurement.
{"material": "amorphous SiO₂/largely crystalline HfO₂ with an oxide layer of 75% Ti and 25% Ta", "family": "dipole layers between amorphous silica and largely crystalline hafnia", "design": {"dopant": "Ti", "codopant": "Ta", "share": 25}, "added_cations_1e14_per_cm2": {"Ta": 1.81, "Ti": 5.44}, "method": "Learned potentials made this structure. NEP89 quenched the two films, and PET-MAD relaxed them, and then, with every mass set to 25 u, melted the middle of the stack at 5000 K, held it at 3200 K for 4.5 ps, cooled it to 1400 K in 9 ps and then to 100 K, and relaxed it. r²SCAN at 500 eV (PAW, Γ point, dipole correction) then relaxed it for up to 12 steps, towards 0.12 eV/Å. Atoms tagged 0 stayed where the potentials put them, and those tagged 2 moved as one body. The undoped stacks' and crystalline oxides' values were calculated beforehand in the DFT code, with the same PAW files. A threshold shift is the vacuum step of a blank, which is the same stack with a layer of HfO₂, less this stack's.", "check_against_measurements": "This method missed its check: for six elements, differences between mean shifts were 0.32 V off, where 0.25 was allowed and predicting no change gives 0.44. That supports a large change's direction, and not its size. The other quantities are unchecked. Measured with Ti alone, in other stacks: about +0.25 V for 1 nm of its oxide (Maeng et al., Applied Physics Letters 96, 082905, 2010).", "limits": "There is no silicon channel, gate metal or fixed charge, and the layer was put at the interface by hand. The potentials have no explicit long-range electrostatics. PET-MAD's energies favour large dipoles more than r²SCAN's do, so it probably exaggerates differences between layers. The slab's free faces can set its gap. The melt's height is fixed by an assumed volume for each oxide, which the added thickness mostly repeats.", "note": "This is one small glass. Its step scatters from glass to glass by 0.6 to 1.2 V, depending on the layer, so only the mean of many is a prediction. A state's shares are as the DFT code divides it among the atoms, and another division would give other shares.", "zero_of_the_shifts": "The blank only adds HfO₂ to HfO₂, which should shift nothing, yet its vacuum step lies 0.26 ± 0.05 V from that of the stack with no layer, for an unknown cause. So the zero of these shifts is unsure by about that much, and those from the blank were mostly more negative than the measured ones.", "threshold_shift_of_all_cells_V": {"mean": -0.002, "standard_error": 0.066, "cells": 128, "mean_from_the_stack_with_no_layer": 0.263}, "r2SCAN": {"vacuum_step_hafnia_less_silica_eV": -0.931, "slab_gap_eV": 3.218, "highest_filled_state_shares": {"Si": 0.0, "O": 0.95, "Hf": 0.03, "Ti": 0.01, "Ta": 0.0}, "lowest_empty_state_shares": {"Si": 0.02, "O": 0.22, "Hf": 0.0, "Ti": 0.75, "Ta": 0.01}, "threshold_shift_V": -0.609, "largest_force_left_eV_per_angstrom": 0.119, "dopants": {"Ta": {"effective_coordination_number": 4.94, "oxygen_bond_angstrom": 1.94, "share_of_its_oxygens_on_Si": 0.36, "share_of_its_oxygens_on_Hf": 0.82}, "Ti": {"effective_coordination_number": 4.01, "oxygen_bond_angstrom": 1.841, "share_of_its_oxygens_on_Si": 0.39, "share_of_its_oxygens_on_Hf": 0.52}}, "Si_O_Si_bridges": 41, "oxygens_on_one_Si": 14, "O_O_bonds": 0}, "structure_from_the_learned_potentials": {"cell_angstrom": [10.5, 10.5, 30.0], "elements": "Si O Si O O O O Si Si Si O Si Si O O O O O Si O O O Si Si O O Si O O Si Si O Si O O O O O Si O O Si O O O O O Si Si O O O O Si Si O O O O O O Si Si O O O O Si O Si O O O Hf Hf O Hf Hf O Hf Hf O O O O O O O O O Hf Hf Hf O O O O O O O Hf Hf Hf Hf O O O O Hf O O O Hf O O Hf O O O O O Hf O O O O O Hf O O O O Hf O Hf Hf Hf Hf O O O O O Hf Ti Ta Ti O O O O O O O O O Ti O O O Ti O O O Ta Ti Ti O O", "tags": "1111100100001101100111010101011000010011100001010010110000011100101110112221112112112111112221111212111212121111121222121121221211121111121112211111111111111111111111111", "positions_angstrom": [[6.48, 6.828, 10.03], [8.499, 9.614, 12.354], [1.99, 4.341, 10.962], [4.352, 1.82, 13.378], [7.277, 0.202, 10.32], [4.228, 0.771, 6.364], [3.615, 0.023, 8.719], [10.138, 5.96, 10.45], [8.544, 1.323, 6.48], [1.654, 8.799, 6.984], [7.317, 7.693, 6.461], [6.32, 3.353, 6.516], [5.924, 8.22, 13.759], [7.07, 3.001, 10.506], [10.498, 6.438, 8.905], [4.894, 7.031, 9.712], [6.621, 5.701, 11.26], [3.289, 8.769, 6.815], [4.272, 9.977, 7.334], [7.091, 8.175, 10.57], [0.289, 1.546, 12.182], [0.564, 3.819, 16.873], [1.027, 1.058, 6.196], [5.741, 3.029, 9.565], [3.034, 5.487, 8.381], [4.67, 2.31, 10.616], [7.544, 6.204, 7.104], [9.599, 7.193, 11.313], [8.376, 9.32, 8.344], [4.095, 2.794, 12.094], [5.785, 5.434, 12.669], [3.107, 3.1, 7.49], [0.102, 6.146, 7.326], [7.594, 2.522, 5.932], [7.888, 10.376, 6.064], [2.122, 4.666, 18.712], [9.104, 5.886, 6.797], [1.35, 9.315, 8.526], [4.48, 2.022, 15.012], [9.879, 0.142, 10.12], [3.216, 5.415, 10.892], [2.081, 4.222, 8.025], [1.308, 1.248, 7.801], [0.946, 4.78, 7.018], [2.177, 1.953, 5.417], [8.693, 2.712, 12.841], [8.712, 1.345, 8.124], [7.159, 9.522, 11.463], [7.343, 9.203, 7.064], [6.665, 4.953, 6.524], [4.794, 4.202, 12.511], [1.139, 9.95, 5.937], [5.945, 9.346, 12.545], [4.068, 5.656, 9.565], [8.544, 0.18, 9.248], [5.803, 9.532, 7.456], [6.145, 2.661, 7.995], [0.892, 7.412, 6.676], [7.179, 6.339, 8.683], [9.053, 5.372, 14.891], [1.562, 3.742, 9.494], [10.07, 2.058, 13.519], [2.012, 0.276, 8.912], [4.918, 3.121, 5.679], [2.52, 3.15, 11.914], [10.025, 1.533, 5.835], [1.863, 0.68, 10.433], [0.526, 0.292, 11.253], [5.191, 4.523, 9.363], [3.613, 2.255, 6.19], [0.749, 9.43, 12.087], [3.697, 1.354, 18.085], [2.072, 9.703, 22.734], [9.078, 8.032, 23.864], [0.339, 5.595, 22.256], [0.121, 6.29, 20.307], [9.087, 2.712, 21.655], [9.202, 2.569, 17.657], [9.087, 4.606, 22.761], [3.683, 5.895, 18.134], [5.58, 7.627, 20.027], [7.328, 6.787, 23.992], [1.448, 5.875, 14.356], [7.394, 1.097, 21.439], [5.576, 1.64, 23.438], [1.911, 7.185, 18.526], [1.733, 2.147, 19.561], [7.452, 6.336, 20.346], [5.162, 0.796, 15.953], [5.652, 6.019, 18.697], [3.819, 0.304, 23.271], [7.32, 0.304, 23.283], [5.575, 8.04, 23.858], [4.158, 9.051, 20.416], [3.845, 3.687, 21.212], [8.665, 2.964, 15.685], [5.702, 3.147, 15.344], [3.83, 9.226, 24.574], [4.248, 3.856, 17.749], [9.078, 1.636, 23.454], [0.401, 0.398, 19.556], [2.41, 2.888, 17.673], [5.615, 2.187, 17.653], [3.838, 5.598, 22.254], [3.756, 6.445, 20.302], [2.077, 1.64, 23.436], [7.085, 3.725, 17.489], [2.067, 7.133, 22.057], [8.682, 7.478, 15.788], [3.798, 1.118, 21.347], [0.407, 8.938, 20.526], [5.603, 10.375, 18.499], [2.063, 2.729, 21.566], [5.589, 4.612, 22.751], [9.283, 4.358, 18.671], [0.317, 0.302, 23.281], [5.569, 7.132, 22.052], [3.828, 6.785, 23.995], [7.03, 4.714, 13.46], [0.324, 9.222, 24.583], [3.109, 6.422, 16.297], [7.464, 0.369, 19.494], [7.318, 9.225, 24.583], [8.966, 6.995, 18.281], [2.088, 4.61, 22.753], [0.329, 6.781, 24.001], [7.347, 3.7, 21.197], [7.343, 5.596, 22.254], [4.54, 8.075, 17.921], [7.266, 5.932, 16.415], [7.165, 8.892, 20.198], [5.577, 9.705, 22.722], [7.556, 5.487, 18.446], [1.676, 9.141, 15.723], [0.404, 5.645, 18.395], [9.113, 7.97, 20.108], [5.591, 2.732, 21.626], [2.074, 8.035, 23.863], [9.16, 1.865, 19.65], [7.043, 8.629, 16.782], [0.336, 1.13, 21.465], [9.081, 7.129, 22.056], [9.072, 9.699, 22.737], [2.249, 8.131, 20.209], [0.256, 10.288, 15.963], [5.39, 9.28, 16.775], [7.993, 3.931, 11.704], [3.09, 2.44, 15.707], [5.753, 2.019, 19.682], [7.575, 1.289, 17.663], [9.045, 4.747, 10.506], [7.414, 7.831, 14.237], [0.42, 3.307, 14.07], [10.075, 0.822, 14.574], [9.167, 9.849, 19.147], [0.312, 3.695, 21.279], [1.685, 7.239, 15.588], [0.781, 5.288, 11.397], [0.262, 1.087, 17.468], [10.121, 7.888, 14.304], [0.285, 4.74, 15.135], [2.263, 10.048, 19.272], [9.523, 9.204, 16.468], [0.231, 6.482, 16.505], [7.395, 4.258, 15.425], [9.84, 8.423, 12.637], [3.938, 0.314, 19.602], [5.222, 6.813, 13.22], [4.979, 8.727, 14.97]]}, "structure_after_r2SCAN": {"cell_angstrom": [10.5, 10.5, 30.0], "elements": "Si O Si O O O O Si Si Si O Si Si O O O O O Si O O O Si Si O O Si O O Si Si O Si O O O O O Si O O Si O O O O O Si Si O O O O Si Si O O O O O O Si Si O O O O Si O Si O O O Hf Hf O Hf Hf O Hf Hf O O O O O O O O O Hf Hf Hf O O O O O O O Hf Hf Hf Hf O O O O Hf O O O Hf O O Hf O O O O O Hf O O O O O Hf O O O O Hf O Hf Hf Hf Hf O O O O O Hf Ti Ta Ti O O O O O O O O O Ti O O O Ti O O O Ta Ti Ti O O", "tags": "1111100100001101100111010101011000010011100001010010110000011100101110112221112112112111112221111212111212121111121222121121221211121111121112211111111111111111111111111", "positions_angstrom": [[6.446, 6.937, 9.971], [8.418, 9.773, 12.316], [1.984, 4.432, 10.943], [4.398, 1.992, 13.345], [7.235, 0.282, 10.248], [4.228, 0.771, 6.364], [3.615, 0.023, 8.719], [10.153, 6.105, 10.474], [8.544, 1.323, 6.48], [1.654, 8.799, 6.984], [7.317, 7.693, 6.461], [6.32, 3.353, 6.516], [5.826, 8.457, 13.729], [7.085, 3.127, 10.46], [10.498, 6.438, 8.905], [4.871, 7.122, 9.605], [6.511, 5.851, 11.23], [3.289, 8.769, 6.815], [4.272, 9.977, 7.334], [7.068, 8.267, 10.544], [0.165, 1.898, 11.981], [0.558, 4.24, 16.709], [1.027, 1.058, 6.196], [5.751, 3.103, 9.543], [3.034, 5.487, 8.381], [4.675, 2.418, 10.602], [7.544, 6.204, 7.104], [9.731, 7.428, 11.258], [8.376, 9.32, 8.344], [4.109, 2.943, 12.061], [5.702, 5.654, 12.66], [3.107, 3.1, 7.49], [0.102, 6.146, 7.326], [7.594, 2.522, 5.932], [7.888, 10.376, 6.064], [2.082, 5.14, 18.591], [9.104, 5.886, 6.797], [1.35, 9.315, 8.526], [4.463, 2.363, 14.94], [9.876, 0.157, 10.124], [3.217, 5.506, 10.861], [2.081, 4.222, 8.025], [1.308, 1.248, 7.801], [0.946, 4.78, 7.018], [2.177, 1.953, 5.417], [8.578, 2.957, 12.838], [8.712, 1.345, 8.124], [7.09, 9.636, 11.418], [7.343, 9.203, 7.064], [6.665, 4.953, 6.524], [4.796, 4.358, 12.494], [1.139, 9.95, 5.937], [5.843, 9.511, 12.454], [4.076, 5.719, 9.532], [8.544, 0.18, 9.248], [5.803, 9.532, 7.456], [6.145, 2.661, 7.995], [0.892, 7.412, 6.676], [7.179, 6.339, 8.683], [9.003, 5.758, 14.856], [1.558, 3.776, 9.499], [10.045, 2.422, 13.38], [2.012, 0.276, 8.912], [4.918, 3.121, 5.679], [2.53, 3.264, 11.912], [10.025, 1.533, 5.835], [1.854, 0.786, 10.4], [0.499, 0.536, 11.236], [5.2, 4.592, 9.317], [3.613, 2.255, 6.19], [0.741, 9.789, 12.226], [3.652, 1.823, 17.962], [2.026, 10.256, 22.601], [9.032, 8.585, 23.732], [0.293, 6.148, 22.123], [0.065, 6.816, 20.168], [9.043, 3.261, 21.524], [9.183, 3.012, 17.557], [9.042, 5.159, 22.629], [3.656, 6.359, 18.029], [5.54, 8.142, 19.888], [7.283, 7.34, 23.859], [1.4, 6.288, 14.233], [7.346, 1.663, 21.318], [5.531, 2.193, 23.306], [1.867, 7.673, 18.395], [1.695, 2.652, 19.436], [7.432, 6.892, 20.219], [5.12, 1.15, 15.886], [5.611, 6.452, 18.637], [3.774, 0.857, 23.138], [7.275, 0.857, 23.15], [5.53, 8.593, 23.725], [4.118, 9.568, 20.305], [3.802, 4.232, 21.084], [8.618, 3.346, 15.601], [5.672, 3.49, 15.296], [3.785, 9.779, 24.442], [4.198, 4.328, 17.606], [9.033, 2.189, 23.322], [0.368, 0.897, 19.453], [2.374, 3.357, 17.543], [5.568, 2.645, 17.54], [3.793, 6.152, 22.122], [3.702, 6.971, 20.173], [2.032, 2.193, 23.304], [7.04, 4.174, 17.417], [2.022, 7.686, 21.925], [8.631, 7.9, 15.764], [3.745, 1.66, 21.221], [0.368, 9.454, 20.398], [5.553, 10.845, 18.404], [2.015, 3.274, 21.439], [5.543, 5.165, 22.618], [9.271, 4.836, 18.506], [0.272, 0.855, 23.149], [5.524, 7.685, 21.919], [3.783, 7.338, 23.862], [6.996, 5.021, 13.435], [0.278, 9.775, 24.45], [3.081, 6.866, 16.18], [7.406, 0.872, 19.396], [7.272, 9.778, 24.45], [8.907, 7.486, 18.131], [2.042, 5.163, 22.62], [0.283, 7.334, 23.868], [7.3, 4.263, 21.026], [7.298, 6.149, 22.121], [4.503, 8.513, 17.865], [7.217, 6.356, 16.364], [7.118, 9.416, 20.093], [5.532, 10.258, 22.59], [7.52, 5.939, 18.375], [1.643, 9.554, 15.629], [0.382, 6.13, 18.284], [9.062, 8.492, 19.963], [5.548, 3.279, 21.498], [2.029, 8.588, 23.73], [9.116, 2.373, 19.538], [7.0, 9.09, 16.701], [0.29, 1.677, 21.338], [9.036, 7.682, 21.924], [9.026, 10.252, 22.604], [2.209, 8.647, 20.06], [0.252, 10.72, 15.876], [5.336, 9.71, 16.679], [7.877, 4.142, 11.691], [3.07, 2.832, 15.582], [5.69, 2.508, 19.569], [7.525, 1.76, 17.564], [8.971, 4.989, 10.583], [7.31, 8.109, 14.22], [0.346, 3.728, 13.867], [10.127, 1.225, 14.456], [9.118, 10.367, 19.035], [0.268, 4.242, 21.146], [1.651, 7.657, 15.47], [0.779, 5.375, 11.384], [0.238, 1.543, 17.368], [10.046, 8.233, 14.268], [0.242, 5.136, 14.999], [2.223, 10.553, 19.149], [9.479, 9.673, 16.347], [0.205, 6.914, 16.394], [7.36, 4.655, 15.399], [9.843, 8.688, 12.586], [3.904, 0.821, 19.498], [5.125, 7.03, 13.211], [4.896, 9.05, 14.915]]}, "run_times": ["melt and quench of 2 cells with the learned potential PET-MAD, 64 runs (169 atoms): 2,321 to 8,262 s each on 4 vCPUs (AMD EPYC, Intel Xeon).", "r²SCAN relaxation, 128 runs (169 atoms): 108 to 1,834 s each on 16 vCPUs (AMD EPYC, Intel Xeon).", "HSE06 single point, 4 runs (169 atoms): 456 to 996 s each on 16 vCPUs (AMD EPYC, Intel Xeon)."]}